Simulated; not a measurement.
{"formula": "La2MgRuO6", "space_group": "R-3", "property": "band gap and magnetic moments under pressure", "method": {"name": "r²SCAN, from cells of slightly less and more volume with the shape and atoms relaxed, at 0 K", "program": "dft", "known_error": "In our tests of r²SCAN on nine mostly stiff crystals without moments, the gap's dE/d ln V was on average 1.0 eV from the measured one and its dE/dP 7 meV per GPa, though a soft crystal's error per GPa can be many times that, and those tests say nothing of a magnet's slopes."}, "notes": ["The remaining notes are on the crystal's structure and ground state.", "r²SCAN can choose the wrong magnetic order, or give one to a crystal that really has none."], "caution": "Some of these results are doubtful; see the notes after them.", "structure": {"cell": {"a": 5.667, "c": 13.215}, "sites": [["La", "6c", 0, 0, 0.2521], ["Mg", "3a", 0, 0, 0], ["Ru", "3b", 0, 0, 0.5], ["O", "18f", 0.0034, 0.4265, 0.2484]], "relaxed_in": "r²SCAN", "starting_structure": "a calculated one, made by putting other elements into a structure from the Materials Project or the Crystallography Open Database and relaxing it with the learned potential PET-OMat"}, "values": {"gap_slope_with_pressure_meV_per_GPa": -2.5, "gap_slope_with_log_volume_eV": 0.42, "least_direct_gap_slope_with_log_volume_eV": -0.07, "log_moment_slope_with_log_volume": 0.06, "hydrostatic_bulk_modulus_GPa": 166}, "ground_state": {"method": "r²SCAN", "program": "dft", "energy_above_hull_meV_per_atom": 7, "band_gap_eV": 0.43, "magnetic_order": "ferromagnetic"}, "notes_on_the_results": {"notes": ["With 2% less and more volume (steps of 0.02 in ln V), and the shape and atoms relaxed, in the same magnetic order, the pressure changes by +3.47 and −3.17 GPa, which is a bulk modulus of 166 GPa. Each 1% of volume changes a by 0.30% and c by 0.40%.", "The r²SCAN gap changes by −9 meV when squeezed and by +8 meV when stretched, so dE/d ln V is 0.42 eV and dE/dP is −2.5 meV per GPa.", "The least direct gap changes by +1 meV when squeezed and by −1 meV when stretched, so its dE/d ln V is −0.07 eV and its dE/dP is 0.4 meV per GPa.", "The integral of the spin density's size, which is 0.21 μB per atom, changes by −0.11% when squeezed and by +0.11% when stretched, so d ln m/d ln V is 0.06. The net moment doesn't change.", "A slope of under 1 eV in the volume is within the method's error, so even its sign is unsure.", "The remaining notes are on the crystal's structure and ground state.", "The crystal lies 7 meV per atom above another structure of this formula, one from our own calculations in space group P2_1/c.", "Without a U, the gap in r²SCAN of a compound with moments on an open d shell can be several times too narrow.", "The ground state leaves out spin–orbit coupling, which is strong on Ru, and can change or remove the moments, and with them the order and any gap."]}, "run_times": {"this_property": ["r²SCAN relaxation in a fixed cell, 5 runs (10 atoms, 7×7×7 k-mesh, spin-polarised): from 8 s (1 step) to 17 s (4 steps) on 16 vCPUs (AMD EPYC), summing to 54 s.", "r²SCAN single point with band energies, 3 runs (10 atoms, 7×7×7 k-mesh, bands at 51 k-points, spin-polarised): 6 to 12 s each on 16 vCPUs (AMD EPYC), summing to 25 s.", "Together these used 21 vCPU-minutes."]}}